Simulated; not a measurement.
{"formula": "Li4CoH6", "space_group": "P4/mnc", "property": "Bader charges", "method": {"name": "r²SCAN, with Bader's analysis of the density", "program": "our DFT code", "known_error": "In our tests on over 100 crystals, our DFT code's and VASP's mean charges of an element differed by 0.01 e in the median, and by about 0.3 e at most, in perchlorates, where our DFT code's match a calculation with all the electrons."}, "notes": ["A Bader charge is not an oxidation state: in a salt it's usually smaller, and in an alloy it also counts how the atoms share the space.", "Our own script averages the atoms' charges, and gives any maximum of the density on a bond between two like atoms of a non-metal or metalloid to those atoms.", "Electrons between the atoms, as in an electride, count as an atom's unless the density has a maximum there.", "The remaining notes are on the crystal's structure and ground state.", "r²SCAN can give a metal moments that are too large, or that the real one lacks, and can choose the wrong order.", "r²SCAN puts the magnetic metals Cr, Fe and Co too low in energy beside many of their compounds, so this crystal's energy above the hull may be too high."], "caution": "The crystal's structure or ground state is in some doubt; see the notes after the results.", "values": {"mean_charges_e": {"Li": 0.88, "Co": 0.15, "H": -0.61}, "mean_basin_volumes_Å3": {"Li": 3.6, "Co": 11.8, "H": 10.8}}, "structure": {"cell": {"a": 5.639, "c": 5.733}, "sites": [["Li", "8g", 0.2, 0.7, 0.25], ["Co", "2a", 0, 0, 0], ["H", "4e", 0, 0, 0.2771], ["H", "8h", 0.0566, 0.2791, 0]], "relaxed_in": "r²SCAN", "starting_structure": "a calculated one from the Alexandria database"}, "ground_state": {"method": "r²SCAN", "program": "our DFT code", "energy_above_hull_meV_per_atom": 36, "magnetic_order": "antiferromagnetic", "kind_of_order_is_decided_in_this_method": false}, "notes_on_the_results": {"notes": ["The remaining notes are on the crystal's structure and ground state.", "The magnetic order is undecided, since the lowest states are too close to rank with confidence.", "The ground state's Fermi level lies about 1.0 eV above a gap of about 1.6 eV, with 2 electrons between them for every 22 atoms."]}, "run_times": {"this_property": ["Our DFT code, r²SCAN single point with Bader charges (22 atoms, 490 k-points, spin-polarised): 21 s on 16 vCPUs (AMD EPYC)."]}}